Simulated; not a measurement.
{"formula": "Ti2PtGa2", "space_group": "P4/mbm", "property": "plasma frequency and Fermi velocity", "method": {"name": "r²SCAN", "program": "The DFT code and BoltzTraP2 26.3.1", "known_error": "In our tests on 28 metals, its plasma frequencies missed the measured ones by 13% in the median and were mostly too high, most of all in the magnets Fe and FeSn, at 1.7 and 2.6 times the measured."}, "notes": ["BoltzTraP2 interpolated the bands from 828 irreducible k-points. The sums over the Fermi surface are at 300 K, without spin–orbit coupling. The plasma frequency is Drude's, unscreened. All electrons are taken to have one mean free path λ, which isn't calculated. Correlations that make electrons heavier are left out."], "values": {"plasma_frequency_eV": 2.22, "rms_fermi_velocity_1e5_m_per_s": 2.4, "resistivity_times_mean_free_path_1e-16_ohm_m2": 25.8, "lowest_plasma_frequency_eV": 1.88, "highest_plasma_frequency_eV": 2.78, "resistivity_times_mean_free_path_along_best_axis_1e-16_ohm_m2": 17.8, "resistivity_times_mean_free_path_along_worst_axis_1e-16_ohm_m2": 33.2}, "structure": {"cell": {"a": 6.36, "c": 3.893}, "sites": [["Ti", "4g", 0.1673, 0.6673, 0], ["Pt", "2b", 0, 0, 0.5], ["Ga", "4h", 0.3642, 0.8642, 0.5]], "relaxed_in": "r²SCAN", "starting_structure": "a calculated one from the Alexandria database"}, "ground_state": {"method": "r²SCAN", "program": "dft", "energy_above_hull_meV_per_atom": 47, "magnetic_order": "none"}, "notes_on_the_results": {"notes": ["The plasma frequency is 1.88 eV in the ab plane and 2.78 along c, with a root mean square of 2.22. On their own k-mesh, these sums have 0.52 states per eV and atom at the Fermi level.", "The resistivity times λ is 33.2 × 10⁻¹⁶ Ω m² in the ab plane and 17.8 along c, with a harmonic mean of 25.8."]}, "run_times": {"this_property": ["r²SCAN single point with band energies (10 atoms, 252 k-points, bands at 60 k-points): 16 s on 4 vCPUs (AMD EPYC).", "r²SCAN single point with band energies, 6 runs (10 atoms, 252 k-points): from 9 s (bands at 320 k-points) to 17 s (bands at 828 k-points) on 16 vCPUs (AMD EPYC), summing to 72 s.", "BoltzTraP2, band interpolation and Boltzmann transport, 4 runs (10 atoms): from 3 s (9 bands, 60 irreducible k-points) to 7 s (9 bands, 828 irreducible k-points) on 4 vCPUs (AMD EPYC), summing to 16 s.", "Together these used 21 vCPU-minutes."]}}